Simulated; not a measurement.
{"formula": "MnPS3", "space_group": "C2/m", "property": "relaxed structure and ground state", "method": {"name": "BLYP", "program": "dft", "in_general": "The crystal is relaxed with density functional theory in a plane-wave PAW code, using BLYP, a GGA functional, with spin. DFT starts from a learned potential's guess (PET-MAD or PET-OMat) where that lies near the starting structure, and from the starting structure too where the guess goes far. A few collinear magnetic orders are tried wherever a moment survives, and the relaxation keeps the starting symmetry unless such an order lowers it. All this is at 0 K, for perfectly ordered crystals, without zero-point energy, spin–orbit coupling, a Hubbard U or long-range dispersion forces."}, "caution": "Some of these results are doubtful; see the notes after them.", "values": {"volume_Å3_per_atom": 41.61, "density_g_per_cm3": 1.45, "formation_energy_eV_per_atom": -0.399, "band_gap_eV": 1.37, "least_direct_gap_eV": 1.43, "magnetic_order": "antiferromagnetic", "net_spin_moment_μB_per_formula_unit": 0.0, "largest_atomic_spin_moment_μB": 4.24}, "structure": {"cell": {"a": 6.207, "b": 10.749, "c": 12.706, "beta": 101}, "sites": [["Mn", "4g", 0, 0.1667, 0], ["P", "4i", 0.465, 0, 0.9103], ["S", "4i", 0.2282, 0, 0.1308], ["S", "8j", 0.2125, 0.3386, 0.1308]], "relaxed_in": "BLYP", "starting_structure": "a calculated one from the Materials Project", "before_relaxation": {"space_group": "C2/m", "cell": {"a": 6.076, "b": 10.515, "c": 7.053, "beta": 106.48}, "sites": [["Mn", "4g", 0, 0.1668, 0], ["P", "4i", 0.4462, 0, 0.8378], ["S", "4i", 0.2564, 0, 0.2391], ["S", "8j", 0.2405, 0.3387, 0.2391]]}}, "notes_on_the_results": {"notes": ["Relaxed MnPS₃: space group C2/m, 10 atoms in the primitive cell, 41.61 Å³ per atom, 1.45 g/cm³", "Neighbours: Mn has 6 S at 2.66 Å [MnS₆ octahedron, angles 86 to 95°]. P has 3 S at 2.07 Å and 1 P at 2.24 Å. S1 has 1 P at 2.07 Å and 2 Mn at 2.66 Å. S2 has 1 P at 2.07 Å and 2 Mn at 2.66 Å. The shortest Mn–Mn distance is 3.58 Å.", "The strongest bonds, judged by their lengths, form layers.", "DFT ends in this structure from a learned potential's guess, which lay near the starting structure.", "Formation energy: −0.399 eV per atom, from α-Mn (space group I-43m, taken as ferrimagnetic, unlike the real metal), black P (space group Cmce; measured enthalpies usually start from red P or else from white P, which lies higher) and orthorhombic S₈ (space group Fddd).", "Magnetism: antiferromagnetic, with no net moment. Spins are opposed in all of the Mn–Mn pairs at 3.58 Å. The spins form alternating (010) layers, 1.8 to 3.6 Å apart. The moments within atomic spheres, whose radii are about 0.4 of each atom's shortest bond and so grow with it, are Mn ±4.24 μB.", "This is the lowest state found from 22 collinear starts. On one structure close to the final one, rougher runs with fewer k-points give the states these energies in meV per Mn, by the share of Mn–Mn pairs that are opposed: all at 3.58 Å and none at 12.62 Å, −82; this order (all at 3.58 Å and all at 12.62 Å), −82; 1/3 at 3.58 Å and all at 12.62 Å, −53; 2/3 at 3.58 Å and half at 12.62 Å, −44; parallel, 0. With each relaxed and with the full k-points, this state lies 80 meV per Mn below parallel spins. The list leaves out further states, from −44 up.", "Band gap (BLYP): 1.37 eV, indirect, from a point near k = (0.33, 0, −0.33) to a point near k = (0.67, 0, −0.22). The least direct gap is 1.43 eV, at a point near k = (0.67, 0, −0.09). Here k is in the reciprocal axes of the conventional cell."], "on_the_method": {"caveats": ["Its layers, chains or molecules are all but unbound in this functional, so its volume probably depends on where the relaxation stopped."]}}, "run_times": {"this_calculation": ["BLYP single point, 19 runs (spin-polarised): from 8 s (10 atoms, 45 k-points) to 39 s (10 atoms, 108 k-points, cell with vacuum, light settings) on 4 vCPUs, summing to 6.3 min.", "BLYP single point, 10 runs (20 atoms, spin-polarised, light settings): from 4 s (16 k-points) to 38 s (54 k-points, cell with vacuum) on 16 vCPUs, summing to 98 s.", "BLYP relaxation, 5 runs (10 atoms, spin-polarised): from 10 s (108 k-points, cell with vacuum, 2 steps) to 1.9 min (180 k-points, 27 steps) on 16 vCPUs, summing to 2.8 min.", "BLYP single point with band energies, 3 runs (10 atoms, 108 k-points, spin-polarised, cell with vacuum): from 10 s (bands at 27 k-points) to 41 s (bands at 80 k-points) on 16 vCPUs, summing to 87 s.", "Together these used 2.0 vCPU-hours."]}}